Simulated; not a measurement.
{"formula": "BaAu6Al", "space_group": "P4/mmm", "property": "orbital make-up of the electronic states", "method": {"name": "r²SCAN, with Löwdin's projections of the states", "program": "our DFT code", "known_error": "In our tests on 61 crystals, our DFT code and VASP agreed within 0.05 eV on a centre and 1 point on a share nine times in ten, but another choice of orbitals often changes a share by 10 to 60% of itself, and typically moves a centre by 0.1 eV, or by 0.3 for an early metal's d and 0.7 for a metal's p."}, "notes": ["Our DFT code projects the states on free atoms' orbitals, made orthogonal by Löwdin's method, and our own script averages over energy, so counts and shares are approximate.", "A shell's centre is the mean energy of the middle 80% of its filled states, over all its element's atoms, and its marks are the means around their 10% and 90% points. Its count includes its share of the bonds, so a formally empty shell has one too.", "Energies are from the Fermi level, and states are counted down to −12 eV, or −17 for Ba 5p and Al 3p. A shell may have gaps between its marks, so its centre is a mean and needn't be a level. Weight in a distant band can pull a mark far out, and the centre too.", "Densities of states are of both spins, and are converged to about 5%, except beside narrow peaks and in dips. Those at the Fermi level are averaged over about 0.1 eV, so beside a steep edge they take in its tail.", "The empty d shell of Ba is projected on for the shares, and not for the counts.", "The d shell of Ba is wide enough to take in part of the neighbours' states, so its weight at the Fermi level can be too high.", "These states are calculated without spin–orbit coupling, which would split Au 5d and Ba 5p."], "caution": "Some of these results are doubtful; see the notes after them.", "values": {"filled_shells": {"Ba 5p": {"electrons_per_atom": 6.0, "centre_eV": -13.67, "lower_mark_eV": -13.9, "upper_mark_eV": -13.1}, "Au 5d": {"electrons_per_atom": 9.7, "centre_eV": -4.51, "lower_mark_eV": -6.0, "upper_mark_eV": -2.8}, "Al 3p": {"electrons_per_atom": 2.5, "centre_eV": -4.29, "lower_mark_eV": -6.9, "upper_mark_eV": -0.6}}, "states_at_the_fermi_level_per_eV_per_atom": 0.38, "mean_states_per_eV_per_atom_in_ranges_from_the_fermi_level": {"−1.5 to 0 eV": 0.3, "−0.3 to 0 eV": 0.35, "0 to 0.3 eV": 0.43, "0 to 1.5 eV": 0.37}, "shares_at_the_fermi_level_percent": {"Ba 5d": 20, "Au 5d": 17, "Al 3p": 16, "the rest": 47}, "states_at_the_fermi_level_per_eV_per_atom_of_its_element": {"Ba 5d": 0.62, "Au 5d": 0.088, "Al 3p": 0.48}}, "structure": {"cell": {"a": 4.303, "c": 9.416}, "sites": [["Ba", "1a", 0, 0, 0], ["Au", "2h", 0.5, 0.5, 0.1443], ["Au", "4i", 0, 0.5, 0.3438], ["Al", "1b", 0, 0, 0.5]], "relaxed_in": "r²SCAN", "starting_structure": "a calculated one from the Alexandria database"}, "ground_state": {"method": "r²SCAN", "program": "our DFT code", "energy_above_hull_meV_per_atom": 87, "magnetic_order": "none"}, "notes_on_the_results": {"notes": ["Within 1.5 eV of the Fermi level the density of states, per eV and atom and averaged over about 0.1 eV, is highest (0.43) at +0.10 eV. Within 1.5 eV of the Fermi level it is lowest (0.22) at −0.55 eV.", "The rest of the states lies in shells that aren't named, such as most elements' outer s, or in no orbital, as between the atoms. At the Fermi level it is so large that the named shells are a poor description. Most metals' empty p shells aren't projected on, so their neighbours' counts and shares take in part of that weight.", "The remaining notes are on the crystal's structure and ground state.", "Another structure of this formula, one from Alexandria in space group R-3m, lies 36 meV per atom below the crystal."]}, "run_times": {"this_property": ["Our DFT code, r²SCAN single point with density of states, 2 runs (8 atoms, 256 k-points, 1,575-point k-mesh for the density of states): 62 to 63 s each on 4 vCPUs (Intel Xeon).", "Of these, the runs added for the analysis of the shells (methods run: r²SCAN) used 4.1 vCPU-minutes.", "Of these, the runs added for the analysis of the Fermi level (methods run: r²SCAN) used 4.2 vCPU-minutes.", "A calculation may also rest on runs that weren't added for it."]}}